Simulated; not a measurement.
{"formula": "RhPd2Sn4", "space_group": "C2/m", "property": "optical response and colour of a metal", "method": {"name": "r²SCAN", "program": "dft", "known_error": "In our tests on 21 metals, its reflectance near 633 nm missed the measured one by 4 percentage points in the median, but by 19 to 28 in copper, TiN and AuAl₂, and in an earlier test by 38 in VN."}, "notes": ["The spectrum is that of independent particles, without local fields or spin–orbit coupling. The free electrons' damping isn't calculated, but taken as 0.1 eV. The transitions between bands are smeared by 0.1 eV, and their lifetimes, which would smooth peaks and dips, are left out.", "A reflectance is a flat surface's at normal incidence, and the colour is that of its mirror reflection in daylight. They and ε are means over polarisations. The film is free-standing and has that mean ε, and the sunlight is AM1.5G. The sphere is far smaller than the wavelength, and a value for a range is a mean over photon energy.", "The lowest plasmon is taken as the first energy at which ε₁ rises through zero with an ε₂ under 2, or under 5 if that zero is sharp. The strongest peak of energy loss can lie far higher. Over 8 eV ε₁ often grazes zero, so the plasmon can be many eV wide, and another zero could have counted. Its energy hasn't been tested against measurement."], "structure": {"cell": {"a": 13.35, "b": 3.624, "c": 6.675, "beta": 116.48}, "sites": [["Rh", "2a", 0, 0, 0], ["Pd", "4i", 0.2524, 0, 0.299], ["Sn", "4i", 0.0941, 0, 0.4465], ["Sn", "4i", 0.3641, 0, 0.0409]], "relaxed_in": "r²SCAN", "starting_structure": "a calculated one from the Alexandria database"}, "values": {"unscreened_plasma_energy_of_free_electrons_eV": 4.3, "least_unscreened_plasma_energy_over_polarisations_eV": 3.43, "polarisation_of_plasmon_and_onset": "in the direction in which the crystal conducts best", "lowest_plasmon_eV": 14.81, "interband_onset_eV": null, "reflectance_percent": {"450 nm": 54, "550 nm": 54, "633 nm": 59, "650 nm": 60}, "permittivity_at_633_nm": {"ε1": -3.5, "ε2": 19}, "interband_ε2": {"0.5 eV": 76, "0.75 eV": 50, "1 eV": 42, "1.25 eV": 33, "1.5 eV": 26, "2 eV": 18, "3 eV": 16, "5 eV": 7.9}, "plasmonic_quality_−ε1/ε2_at_633_nm": 0.18, "colour_CIELAB": {"L*": 79, "a*": 4, "b*": 1, "C*": 4}, "sunlight_absorbed_by_an_opaque_piece_percent": 38, "daylight_through_a_10_nm_film_percent": 24, "width_of_hyperbolic_range_eV": 0.0, "absorption_of_a_small_sphere_in_water_um2_per_um3": {"400 to 700 nm": 15, "700 to 1350 nm": 4.2}, "mean_interband_ε2_from_800_to_2500_nm": 42}, "ground_state": {"method": "r²SCAN", "program": "dft", "energy_above_hull_meV_per_atom": 67, "magnetic_order": "none"}, "notes_on_the_results": {"notes": ["The free electrons' plasma energy is 4.30 eV (5.0 along b, 4.4 at 19° from c and 3.4 at 46° from a). The plasmon is given for light polarised in the direction in which the crystal conducts best. With the transitions between bands, the lowest plasmon lies at 14.81 eV, where that polarisation's ε₁ rises through zero and ε₂, with the free electrons' part, is 1.0.", "For light polarised in the direction in which the crystal conducts best, the ε₂ of the transitions between bands is already over 1 at 0.3 eV, the lowest energy that is looked at, so no onset is given. A clear window, in which it stays under 1 just above the plasmon, is looked for only where the plasmon lies under 5 eV.", "At 633 nm, by axis, ε is −9.9 + 16i along b, −6.3 + 18i at 5° from c and 5.8 + 23i nearly perpendicular to the bc plane. Depending on the polarisation, the reflectance runs from 53 to 65%, a contrast of 12 points.", "The absorption of a small sphere of it in water has no strong, clear peak between 0.5 and 5 eV, but rises to 68 μm² per μm³ by 5 eV. The sphere's plasmon needs ε₁ near −3.5 and a small ε₂.", "From 0.65 eV to 2.76 eV, ε₁ is negative for one polarisation and positive for another. But to count as hyperbolic it has to be larger in size than ε₂ in both, and no such range is 0.05 eV wide. Within that stretch it comes nearest at 1.17 eV, where ε is −24 + 40i at 7° from c and 12 + 26i nearly perpendicular to the bc plane."]}, "run_times": {"this_property": ["r²SCAN single point with independent-particle optics (7 atoms, 432 k-points, 216-point k-mesh for the optics, 114 bands, k·p interpolation between the k-points): 2.5 min on 4 vCPUs (Intel Xeon)."]}}